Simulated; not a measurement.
{"title": "Solution and diffusion of O in amorphous TiN", "host": "amorphous TiN", "guest": "O", "method": "Plane-wave PAW DFT in VASP 6.6.1, as means over periodic cells of 100 to 120 atoms that learned potentials quenched. The learned potential PET-MAD-S 1.6 mapped the guest's sites and hops. r²SCAN chose among them, and relaxed the lowest site and the highest saddle. PBEsol and RPBE are single points on those structures, scaled to their own volumes of the host, and may themselves prefer others. The searches, relaxations and vibrations used 400 eV, the k-point (¼, ¼, ¼), Gaussian smearing of 0.15 eV and, for most elements, cheaper PAW files. The final single points used 500 eV, a shifted 2×2×2 mesh and smearing of 0.1 eV, extrapolated to none, with the files N_GW_new, O_GW_new, Ti_sv. Atoms were moved without spin. r²SCAN's final run was repeated from starting moments for the glass alone, and for another structure if that or a rough test of its own gained over 0.01 eV. The lower counts, and the other methods have no spin. r²SCAN favours moments, so a few μB in a cell needn't mean that the real glass is magnetic. The potential's own forces on the glass alone were subtracted from it, and we added weak springs against the glass's rearrangements, which it puts too low. Sites and tops were ranked by DFT's single points, less the potential's estimate of their further relaxation, and it also chose the steps of DFT's relaxations. The highest saddle was converged on DFT's forces, has a negative curvature along its mode, and was relaxed to both sides. The energies of the other sites and tops are r²SCAN's single points at structures that the potential relaxed, and so are too high, and can lie over the converged saddle. The chain's neighbours and jumps are all the potential's, and its sample of places is spread evenly over the potential's ranking.", "lab_check": "This sort of case hasn't been checked against measurements. For H in metallic glasses, the same calculation mostly gave barriers that were too high, by 30 to 80%, and too low a D.", "known_errors": "Six cells with H, O or F were repeated in r²SCAN in four ways: on a 3×3×3 mesh, at 600 eV with more exact PAW files, relaxed on the final settings, and in a second program (our DFT code). The activation energy of diffusion moved by at most 0.08 eV or 6%, and the solution energy by at most 0.03 eV or 14% for H, and 0.11 eV or 3% for O and F. The search can err by more. A harder map, from another seed, changed neither energy in three cells with H. In six with O or F it left the solution energy alone, and changed the activation energy by −7 to +3%, or once by −13% through a fall of the glass's own. In three with Cl it moved the solution energy by −0.9 to +0.2 eV (up to 70%), and the activation energy by −8 to +39%. Relaxing four more sites in DFT gave a lower total energy in 2 of 12 cells with O or F, by 8 and 24% of the activation energy, perhaps through falls of the glass's own. No other guest had these tests. They came before a further search, with the guest in each host atom's place, which a cell names if it had it. Between the cells of one glass, the activation energy of diffusion has a standard deviation of about 15%. The solution energy's is 0.06 eV for H in alloys and 0.2 eV in nitrides and carbides (of a typical 0.4 eV), 0.2 to 0.3 eV for N, O and F (about 10%), 0.3 to 0.4 eV for B, C and Cl (35 to 50%), and 0.2, 0.45 and 0.7 eV for He, S and Ar (about 20%). Br's is 0.7 eV, as large as its typical value. A smaller difference between two hosts may be chance.", "the_host": {"cells": "2 periodic cells with no surface, chosen from four or five for a low energy and no strong Bragg peak, though so small a cell can be partly ordered or demixed. Learned potentials quenched them from the melt (PET-MAD-S 1.6 at about 700 and 2000 K/ps), with springs to keep hot anions from pairing. The learned PET-MAD-S 1.6 annealed each briefly and kept whichever of 340 or more local disturbances, swaps of unlike atoms among them, lowered it, and r²SCAN relaxed it to about zero stress, in our DFT code, which also gave its density and modulus. Such a glass can still settle further, and a deposited film can be more porous, less pure or crystalline.", "atoms_in_a_cell": {"N": 60, "Ti": 60}, "density_g_cm3": 4.77, "rough_bulk_modulus_GPa": 200.0}, "definitions": "The guest is one added, neutral atom in a cell of fixed size. No atom is taken out, so a slow reaction with the film could end lower. Its solution energy is that of the lowest site found, over the glass and one atom's share of triplet O₂ gas, in the same method. The activation energy of permeation is that of the highest saddle on the lowest chain of hops found that repeats without end, in whichever direction is easiest, from the same zero, and can be negative. That of diffusion is the difference of the two. Both are for a dilute guest that has found the lowest site, with no pores, surfaces or other guests, and none of the three includes vibrations. A chain restores the glass once in each period, so any easier way that leaves it changed, as by trading places with its atoms, is missed. Sites at which the potential shows that the glass has had a fall of its own aren't used. Where DFT still finds that the glass's moves at the site or the saddle lower it without the guest, that energy counts from the lower glass. The guest's own damage can hide such a fall, and none is taken out of the total energies of the chain and the other places. Vibrations are the guest's own, harmonic, with the host held, and at the saddle the two highest count. All three can be real there, since the unstable mode also moves the host. A zero-point term is to be added to its energy. D can be off by several orders of magnitude, and by most when cold. It's the chain's mean squared jump times the quantum harmonic rate from the lowest site over the highest saddle, with no tunnelling, no other sites filled and no other saddles. Its mean over the cells is geometric. A partial volume comes from the rise in pressure and the host's rough bulk modulus, and so does the estimated change at a relaxed volume, which isn't included in any value. Neighbours are at most 15% farther than the nearest atom, or 28% once each distance is divided by the sum of the two covalent radii. atoms_near gives the x, y and z from the guest, in Å, of the atoms within 3.4 Å. Charges are Bader's.", "means_over_the_cells": {"solution_energy_eV": {"r²SCAN": -5.24, "PBEsol": -4.89, "RPBE": -4.38}, "activation_energy_of_permeation_eV": {"r²SCAN": -1.64, "PBEsol": -1.41, "RPBE": -0.96}, "activation_energy_of_diffusion_eV": {"r²SCAN": 3.47, "PBEsol": 3.39, "RPBE": 3.32}, "zero-point_terms_eV": {"r²SCAN": {"solution_energy": 0.02, "activation_energy_of_permeation": 0.03, "activation_energy_of_diffusion": 0.01}}, "log10_of_D_in_m²_per_s": {"25 °C": {"r²SCAN": -65.8, "PBEsol": -64.5, "RPBE": -63.3, "spread": 2.6}, "100 °C": {"r²SCAN": -54.0, "PBEsol": -52.9, "RPBE": -51.9, "spread": 2.0}, "400 °C": {"r²SCAN": -33.0, "PBEsol": -32.4, "RPBE": -31.9, "spread": 1.1}}, "log10_of_the_ideal_gas's_pressure_in_bar_that_half_fills_the_lowest_site": {"25 °C": {"r²SCAN": -167.6, "PBEsol": -155.7, "RPBE": -138.6, "spread": 29.0}, "100 °C": {"r²SCAN": -132.0, "PBEsol": -122.6, "RPBE": -108.9, "spread": 23.2}, "400 °C": {"r²SCAN": -69.2, "PBEsol": -63.9, "RPBE": -56.3, "spread": 12.9}}}, "methods_agree_on_the_sign_of": {"solution_energy": true, "activation_energy_of_permeation": true}, "methods'_spread_as_a_%_of_the_activation_energy_of_diffusion": 4, "by_cell": {"cell 1": {"search": "On the potential, 220 starts, 100 shakes of the lower sites and 331 rough paths gave sites at 110 places over 1 Å apart, and 37 saddles. No saddles were found to join 13 of the paths that were refined, which count by their highest points. Of its 177 minima, 5 weren't used, as the glass there had made a move that, on the potential, also lowers it without the guest. In its further search for the lowest site, 1650 starts had the guest in a host atom's place, and that atom in a hole beside it.", "solution_energy_eV": {"r²SCAN": -5.37, "PBEsol": -4.97, "RPBE": -4.47}, "no_activation_energy": "DFT converged no saddle at the highest top of the lowest chain. r²SCAN's single point at the potential's structure for that top lies 4.11 eV over the lowest site, in total energy on the searches' settings.", "r²SCAN": {"lowest_site": {"neighbours_Å": "Ti 1.94, Ti 1.94, Ti 2.01", "charge_e": -1.29, "cell's_moment_μB": {"with_the_guest": 0.0, "glass_alone": 0.0}, "wavenumbers_per_cm": "287, 392, 564", "partial_volume_Å³": 1.1, "estimated_change_at_a_relaxed_volume_eV": -0.01, "host's_largest_move_Å": "Ti 3.98", "without_the_guest": "the glass relaxes to another state, at -0.10 eV on the searches' settings", "atoms_near": "Ti 0.68 0.08 1.82; Ti 0.49 -0.98 -1.60; Ti 0.50 1.86 -0.55; N 0.29 -1.95 1.90; N 1.42 1.95 1.35; N 1.22 0.76 -2.43; N -1.36 -0.83 -2.42; N 2.39 -1.51 -0.85; N -1.40 2.60 0.26; Ti -2.08 -2.14 -0.50; N -3.06 -0.30 0.13; Ti -2.61 0.58 -1.63; Ti 1.58 -2.72 0.60; N -0.22 -3.16 -0.59; N -0.65 0.57 3.17; Ti -0.41 2.67 2.00"}, "total_energies_over_the_lowest_site's_on_the_searches'_settings_eV": {"an_even_sample_of_the_places": [["1 N, 4 Ti", 1.47], ["4 Ti", 2.13], ["6 Ti", 2.28], ["4 Ti", 3.33], ["4 Ti", 3.19], ["5 Ti", 4.18], ["1 N, 4 Ti", 5.38], ["1 N, 3 Ti", 5.79], ["1 N, 3 Ti", 6.39], ["1 N, 3 Ti", 7.08]]}}}, "cell 2": {"search": "On the potential, 220 starts, 100 shakes of the lower sites and 530 rough paths gave sites at 133 places over 1 Å apart, and 38 saddles. No saddles were found to join 18 of the paths that were refined, which count by their highest points. In its further search for the lowest site, 1608 starts had the guest in a host atom's place, and that atom in a hole beside it.", "solution_energy_eV": {"r²SCAN": -5.11, "PBEsol": -4.8, "RPBE": -4.28}, "activation_energy_of_permeation_eV": {"r²SCAN": -1.64, "PBEsol": -1.41, "RPBE": -0.96}, "activation_energy_of_diffusion_eV": {"r²SCAN": 3.47, "PBEsol": 3.39, "RPBE": 3.32}, "r²SCAN": {"lowest_site": {"neighbours_Å": "Ti 1.91, Ti 1.95, Ti 2.31", "charge_e": -1.29, "cell's_moment_μB": {"with_the_guest": 0.0, "glass_alone": 0.0}, "wavenumbers_per_cm": "261, 355, 499", "partial_volume_Å³": 3.5, "estimated_change_at_a_relaxed_volume_eV": -0.01, "host's_largest_move_Å": "N 2.25", "without_the_guest": "the glass relaxes to another state, at +0.38 eV on the searches' settings", "atoms_near": "Ti -0.23 0.69 -1.77; Ti 0.35 -1.91 0.20; Ti -1.39 0.23 1.83; N 0.52 0.37 2.69; N -2.76 -0.29 0.44; Ti 2.10 1.92 -0.18; N -1.89 -0.38 -2.11; N 2.86 0.12 0.14; N 1.79 -1.77 1.73; Ti 2.34 0.20 2.03; N 1.38 2.04 -2.03; N 1.99 -2.28 -1.18; N -0.82 -2.71 1.61; Ti -2.87 1.12 -1.07; Ti 0.49 2.35 2.26; N 0.53 3.24 0.33; N -1.41 2.33 -1.89; N -0.75 -2.98 -1.28; Ti -2.65 -1.89 -0.93; N 0.57 -0.38 -3.32"}, "highest_saddle": {"neighbours_Å": "Ti 1.90, Ti 1.95, Ti 1.97, Ti 2.13", "charge_e": -1.21, "cell's_moment_μB": {"with_the_guest": 0.0, "glass_alone": 0.0}, "wavenumbers_per_cm": "397, 541, 709", "partial_volume_Å³": 6.4, "estimated_change_at_a_relaxed_volume_eV": -0.03, "host's_largest_move_Å": "N 0.47", "without_the_guest": "the glass relaxes back", "atoms_near": "Ti 1.63 0.96 0.13; Ti 0.97 -1.67 0.22; Ti -1.33 -0.37 -1.41; Ti -0.70 1.05 1.72; N 1.52 -0.15 1.74; N -2.14 0.91 0.22; N -0.93 -2.19 -0.41; N 0.13 1.00 -2.27; N 0.09 2.60 0.63; Ti -2.35 -1.21 0.89; N 2.51 -0.65 -1.04; N -1.29 -0.77 2.59; Ti -1.63 2.70 -0.47; Ti 1.52 -0.29 -2.80; Ti 0.60 -1.20 3.12"}, "total_energies_over_the_lowest_site's_on_the_searches'_settings_eV": {"an_even_sample_of_the_places": [["4 Ti", 1.92], ["4 Ti", 2.24], ["5 Ti", 2.41], ["5 Ti", 2.8], ["5 Ti", 3.13], ["5 Ti", 3.64], ["1 N, 3 Ti", 4.44], ["1 N, 4 Ti", 5.33], ["1 N, 4 Ti", 5.97], ["1 N, 4 Ti", 6.36]], "one_period_of_the_chain": [{"from": "5 Ti", "site_eV": 2.8, "jump_Å": 1.1, "through": "4 Ti", "converged_saddle_eV": 3.48}, {"from": "4 Ti", "site_eV": 3.14, "jump_Å": 1.1, "through": "3 Ti", "top_eV": 3.31}, {"from": "4 Ti", "site_eV": 3.03, "jump_Å": 1.8, "through": "4 Ti", "converged_saddle_eV": 3.28}, {"from": "4 Ti", "site_eV": 2.14, "jump_Å": 0.0, "through": "4 Ti", "top_eV": 2.25}, {"from": "4 Ti", "site_eV": 2.42, "jump_Å": 3.3, "through": "3 Ti", "rough_path's_top_eV": 3.64}, {"from": "4 Ti", "site_eV": 1.45, "jump_Å": 0.3, "through": "4 Ti", "top_eV": 1.61}, {"from": "4 Ti", "site_eV": 1.83, "jump_Å": 0.6, "through": "4 Ti", "rough_path's_top_eV": 1.93}, {"from": "4 Ti", "site_eV": 1.8, "jump_Å": 0.2, "through": "5 Ti", "top_eV": 1.79}, {"from": "5 Ti", "site_eV": 1.62, "jump_Å": 2.6, "through": "2 Ti", "rough_path's_top_eV": 3.07}, {"from": "3 Ti", "site_eV": 2.31, "jump_Å": 0.0, "through": "3 Ti", "top_eV": 2.36}, {"from": "3 Ti", "site_eV": 2.42, "jump_Å": 1.4, "through": "2 Ti", "rough_path's_top_eV": 2.87}, {"from": "3 Ti", "site_eV": 1.77, "jump_Å": 2.0, "through": "2 Ti", "top_eV": 2.43}, {"from": "3 Ti", "site_eV": 2.25, "jump_Å": 2.0, "through": "3 Ti", "top_eV": 2.29}, {"from": "2 Ti", "site_eV": 0.17, "jump_Å": 1.0, "saddle": "none on the potential"}, {"from": "4 Ti", "site_eV": 2.17, "jump_Å": 0.9, "through": "3 Ti", "top_eV": 2.3}, {"from": "3 Ti", "site_eV": 2.23, "jump_Å": 1.1, "through": "3 Ti", "top_eV": 2.64}, {"from": "4 Ti", "site_eV": 2.62, "jump_Å": 2.5, "through": "3 Ti", "converged_saddle_eV": 2.85}]}}}}, "doubts": ["Some of these results are doubtful; see the notes after them."], "notes_on_the_results": {"doubts": ["In cell 1, some or all of the glass's moves at the lowest site lead, without the guest, to a state 0.12 eV lower in r²SCAN. That energy counts from the lower glass, and the values that rest on it are unsure by as much.", "In cell 1, at the lowest site one of the host's Ti atoms has moved 4.0 Å, to another place. The search can miss lower sites of that sort, and the way to this one wasn't calculated.", "In cell 2, at the lowest site one of the host's N atoms has moved 2.3 Å, to another place. The search can miss lower sites of that sort, and the way to this one wasn't calculated.", "The mean activation energies are over only 1 of the 2 cells."]}, "run_times": ["r²SCAN relaxation of the glass alone, in VASP, 2 runs (120 atoms): 618 to 642 s each on 16 vCPUs (AMD EPYC, Intel Xeon).", "a map of the guest's sites and hops on the learned potential PET-MAD-S 1.6, 2 runs (121 atoms): 3,743 to 5,561 s each on 32 vCPUs (AMD EPYC, Intel Xeon).", "r²SCAN single points, relaxations and vibrations at the guest's sites, in VASP, 4 runs (121 atoms): 654 to 4,078 s each on 32 vCPUs (AMD EPYC, Intel Xeon).", "final r²SCAN single point without spin, in VASP, 7 runs (120 to 121 atoms): 935 to 1,315 s each on 32 vCPUs (AMD EPYC, Intel Xeon).", "final r²SCAN single point with spin, in VASP, 2 runs (120 atoms): 1,602 to 3,485 s each on 32 vCPUs (AMD EPYC, Intel Xeon).", "r²SCAN single points with and without spin, in VASP, 5 runs (120 to 121 atoms): 727 to 941 s each on 16 vCPUs (AMD EPYC, Intel Xeon).", "final PBEsol single point without spin, in VASP, 7 runs (120 to 121 atoms): 398 to 601 s each on 32 vCPUs (AMD EPYC, Intel Xeon).", "final RPBE single point without spin, in VASP, 7 runs (120 to 121 atoms): 386 to 659 s each on 32 vCPUs (AMD EPYC, Intel Xeon).", "r²SCAN relaxation of the glass with its guest taken out, in VASP, 12 runs (120 atoms): 875 to 3,281 s each on 16 vCPUs (AMD EPYC, Intel Xeon).", "r²SCAN single points, saddles and vibrations along the guest's chains of hops, in VASP, 2 runs (121 atoms): 17,619 to 31,348 s each on 32 vCPUs (AMD EPYC).", "the guest in the host's atoms' places, on the learned potential PET-MAD-S 1.6, 2 runs (121 atoms): 1,663 to 2,899 s each on 32 vCPUs (AMD EPYC).", "r²SCAN single points of the guest's gas or crystal, in VASP (2 atoms): 526 s on 16 vCPUs (AMD EPYC).", "PBEsol single points of the guest's gas or crystal, in VASP (2 atoms): 488 s on 16 vCPUs (AMD EPYC).", "RPBE single points of the guest's gas or crystal, in VASP (2 atoms): 416 s on 16 vCPUs (AMD EPYC)."]}